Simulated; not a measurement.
{"material": "amorphous SiO₂/largely crystalline HfO₂ with an oxide layer of Ti, at 3.6×10¹⁴ cations/cm²", "family": "thinner and thicker dipole layers between amorphous silica and largely crystalline hafnia", "design": {"dopant": "Ti", "codopant": null, "share": 50, "cations": 4}, "added_cations_1e14_per_cm2": {"Ti": 3.63}, "method": "Learned potentials made this structure. NEP89 quenched the two films, and PET-MAD relaxed them, and then, with every mass set to 25 u, melted the middle of the stack at 5000 K, held it at 3200 K for 4.5 ps, cooled it to 1400 K in 9 ps and then to 100 K, and relaxed it. r²SCAN at 500 eV (PAW, Γ point, dipole correction) then relaxed it for up to 12 steps, towards 0.12 eV/Å. Atoms tagged 0 stayed where the potentials put them, and those tagged 2 moved as one body. The undoped stacks' and crystalline oxides' values were calculated beforehand in the DFT code, with the same PAW files. A threshold shift is the vacuum step of a blank, which is the same stack with a layer of HfO₂, less this stack's. The blank's layer has as many cations as this one. What HSE06 adds to the blank is taken from a blank with eight. No cell was tested for whether bonds still join the silica to the hafnia.", "check_against_measurements": "At this dose the method failed its check. With La, Al and Y, mean shifts from the blank were 0.165 V off, where predicting no shift gives 0.166, though the three came out in the measured order. From the stack with no layer, which wasn't the check's zero, they were 0.05 V off. The measured values were interpolated or scaled from other doses, and the other elements and quantities are unchecked at this one. Measured with Ti alone, in other stacks: about +0.25 V for 1 nm of its oxide (Maeng et al., Applied Physics Letters 96, 082905, 2010).", "limits": "There is no silicon channel, gate metal or fixed charge, and the layer was put at the interface by hand. The potentials have no explicit long-range electrostatics. PET-MAD's energies favour large dipoles more than r²SCAN's do, so it probably exaggerates differences between layers. The slab's free faces can set its gap. The melt's height is fixed by an assumed volume for each oxide, which the added thickness mostly repeats.", "note": "This is one small glass. Its step scatters from glass to glass by 0.6 to 1.2 V, depending on the layer, so only the mean of many is a prediction. A state's shares are as the DFT code divides it among the atoms, and another division would give other shares.", "zero_of_the_shifts": "The blank only adds HfO₂ to HfO₂, which should shift nothing, yet its vacuum step lies 0.21 ± 0.05 V from that of the stack with no layer, for an unknown cause. So the zero of these shifts is unsure by about that much, and those from the blank were mostly more negative than the measured ones. This layer's mean shift is negative from the blank and positive from the stack with no layer, so the calculation doesn't show which way it moves a threshold.", "threshold_shift_of_all_cells_V": {"mean": -0.083, "standard_error": 0.065, "cells": 126, "mean_from_the_stack_with_no_layer": 0.122}, "r2SCAN": {"vacuum_step_hafnia_less_silica_eV": -1.406, "slab_gap_eV": 3.268, "highest_filled_state_shares": {"O": 0.94, "Si": 0.0, "Hf": 0.06, "Ti": 0.0}, "lowest_empty_state_shares": {"O": 0.21, "Si": 0.01, "Hf": 0.04, "Ti": 0.74}, "threshold_shift_V": 0.419, "largest_force_left_eV_per_angstrom": 0.083, "dopants": {"Ti": {"effective_coordination_number": 3.98, "oxygen_bond_angstrom": 1.845, "share_of_its_oxygens_on_Si": 0.4, "share_of_its_oxygens_on_Hf": 0.73}}, "Si_O_Si_bridges": 42, "oxygens_on_one_Si": 12, "O_O_bonds": 0}, "structure_from_the_learned_potentials": {"cell_angstrom": [10.5, 10.5, 28.0], "elements": "O O Si O O O O O O Si Si O Si Si Si O O O Si O O O Si O O O Si Si O O Si O O O Si O Si O O Si O O O O O Si O Si O Si Si O O Si Si Si O O O O O Si O O O O Si Si O O O O Hf Hf O Hf O O Hf O Hf O O Hf Hf O Hf O Hf O O O O O O Hf O O O O O Hf O Hf O O Hf Hf O O Hf O O O O O O O O O Hf O O O O Hf O O Hf Hf Hf O O Hf O Hf Hf O O O O O Hf O O O Ti O O O O Ti Ti O O Ti", "tags": "100001000111110101000100000111101001000111011101100111001001000100101010111212121111222121222211111122111121212122212122121122121111222222221122111111111111", "positions_angstrom": [[5.173, 4.368, 10.293], [2.27, 1.735, 8.538], [4.449, 5.534, 6.34], [8.019, 7.15, 5.348], [8.524, 3.012, 6.572], [0.482, 3.103, 10.817], [5.318, 6.712, 5.6], [0.569, 9.319, 8.788], [6.514, 10.289, 7.838], [2.758, 0.708, 9.766], [10.044, 1.338, 14.146], [5.888, 8.986, 9.972], [7.762, 10.283, 14.893], [2.092, 9.015, 11.594], [6.81, 8.898, 8.656], [8.342, 10.464, 16.504], [5.598, 1.404, 5.975], [8.342, 9.007, 9.264], [6.651, 0.181, 6.24], [6.735, 7.722, 7.546], [9.37, 0.597, 7.991], [2.772, 3.011, 12.307], [8.494, 4.187, 7.685], [1.124, 5.967, 8.463], [9.398, 8.479, 7.039], [2.342, 7.92, 7.317], [1.857, 1.486, 6.95], [9.779, 4.062, 10.289], [3.947, 1.46, 10.561], [4.704, 0.53, 17.148], [7.078, 7.545, 13.633], [7.057, 4.287, 8.385], [1.463, 5.773, 16.998], [2.818, 5.676, 6.246], [5.484, 4.293, 8.73], [8.354, 4.05, 11.114], [4.62, 2.615, 6.473], [8.17, 0.663, 5.803], [8.886, 5.684, 7.269], [5.114, 8.292, 11.21], [0.528, 4.444, 13.078], [4.717, 6.899, 10.507], [1.88, 10.378, 6.718], [2.663, 5.369, 10.726], [7.894, 8.812, 14.29], [1.36, 6.206, 10.102], [4.791, 5.529, 7.936], [1.138, 3.139, 12.312], [3.723, 8.954, 11.676], [1.972, 9.331, 7.952], [1.638, 6.504, 6.997], [3.103, 9.93, 15.256], [1.444, 8.888, 13.079], [4.258, 5.494, 11.113], [9.27, 1.555, 6.668], [6.573, 7.714, 5.926], [1.56, 7.722, 10.678], [0.367, 1.914, 6.391], [4.869, 4.063, 5.74], [6.455, 6.78, 14.904], [4.868, 2.918, 8.074], [9.285, 6.987, 6.386], [3.149, 9.836, 8.944], [8.504, 2.43, 17.392], [9.59, 3.572, 8.713], [6.321, 9.27, 5.453], [4.101, 2.043, 12.08], [9.541, 9.507, 8.295], [1.792, 0.007, 10.926], [3.066, 2.214, 6.153], [10.419, 5.577, 10.574], [0.346, 6.641, 5.995], [4.927, 4.382, 18.603], [10.203, 1.33, 16.911], [0.667, 8.378, 16.597], [3.085, 0.609, 21.115], [2.719, 7.422, 15.225], [8.335, 9.701, 20.636], [4.684, 9.547, 18.514], [6.584, 7.296, 22.65], [6.771, 4.239, 12.381], [6.26, 0.339, 15.163], [0.227, 0.247, 15.112], [6.651, 1.487, 17.158], [10.085, 5.857, 21.126], [3.081, 4.483, 22.6], [8.338, 3.192, 22.223], [8.13, 7.792, 17.333], [4.836, 8.444, 22.22], [6.661, 10.395, 18.784], [1.336, 6.973, 20.834], [4.834, 1.728, 20.829], [4.835, 6.975, 20.832], [3.083, 9.733, 22.583], [0.483, 1.792, 12.958], [8.482, 9.375, 18.52], [1.453, 0.315, 17.226], [0.966, 2.787, 17.508], [3.505, 2.148, 15.615], [8.146, 4.213, 13.945], [10.083, 7.295, 22.649], [3.085, 5.856, 21.126], [3.09, 0.304, 19.07], [1.44, 4.479, 18.537], [6.053, 8.167, 12.527], [9.941, 0.296, 18.793], [6.584, 5.859, 21.123], [2.902, 1.683, 17.466], [10.089, 2.043, 22.643], [4.747, 5.407, 16.817], [8.335, 8.447, 22.221], [5.052, 5.332, 12.52], [8.34, 4.451, 20.643], [1.339, 1.727, 20.824], [1.33, 9.699, 20.636], [6.382, 5.778, 18.907], [6.587, 9.739, 22.592], [2.95, 8.332, 18.345], [4.84, 9.7, 20.637], [10.09, 4.485, 22.6], [1.239, 9.333, 18.517], [3.085, 2.039, 22.65], [5.213, 8.003, 17.343], [6.62, 2.986, 15.77], [4.83, 4.449, 20.644], [4.834, 3.192, 22.224], [10.239, 5.547, 18.881], [6.585, 4.486, 22.594], [3.272, 6.789, 17.016], [6.577, 6.514, 16.904], [10.004, 6.696, 17.184], [3.141, 5.7, 18.978], [8.334, 6.976, 20.832], [10.087, 0.608, 21.116], [6.585, 2.046, 22.646], [1.335, 8.443, 22.221], [6.585, 0.61, 21.118], [3.087, 7.293, 22.652], [10.084, 9.737, 22.591], [8.336, 1.727, 20.83], [10.107, 8.175, 18.846], [3.184, 3.225, 18.638], [1.338, 3.192, 22.222], [1.335, 4.448, 20.641], [8.286, 5.25, 16.733], [9.814, 2.574, 15.23], [1.687, 8.861, 14.945], [9.941, 6.257, 15.033], [5.591, 2.688, 12.309], [8.087, 6.525, 12.81], [5.899, 2.707, 18.434], [8.247, 3.634, 15.88], [4.312, 0.692, 14.939], [8.53, 0.792, 13.856], [4.061, 0.858, 13.168], [9.538, 5.483, 13.556]]}, "structure_after_r2SCAN": {"cell_angstrom": [10.5, 10.5, 28.0], "elements": "O O Si O O O O O O Si Si O Si Si Si O O O Si O O O Si O O O Si Si O O Si O O O Si O Si O O Si O O O O O Si O Si O Si Si O O Si Si Si O O O O O Si O O O O Si Si O O O O Hf Hf O Hf O O Hf O Hf O O Hf Hf O Hf O Hf O O O O O O Hf O O O O O Hf O Hf O O Hf Hf O O Hf O O O O O O O O O Hf O O O O Hf O O Hf Hf Hf O O Hf O Hf Hf O O O O O Hf O O O Ti O O O O Ti Ti O O Ti", "tags": "100001000111110101000100000111101001000111011101100111001001000100101010111212121111222121222211111122111121212122212122121122121111222222221122111111111111", "positions_angstrom": [[5.209, 4.346, 10.303], [2.27, 1.735, 8.538], [4.449, 5.534, 6.34], [8.019, 7.15, 5.348], [8.524, 3.012, 6.572], [0.437, 2.944, 10.782], [5.318, 6.712, 5.6], [0.569, 9.319, 8.788], [6.514, 10.289, 7.838], [2.721, 0.691, 9.759], [9.847, 0.924, 13.974], [5.863, 8.917, 9.957], [7.611, 9.852, 14.749], [2.025, 8.939, 11.516], [6.81, 8.898, 8.656], [8.182, 10.019, 16.348], [5.598, 1.404, 5.975], [8.338, 9.015, 9.265], [6.651, 0.181, 6.24], [6.735, 7.722, 7.546], [9.37, 0.597, 7.991], [2.614, 2.772, 12.39], [8.494, 4.187, 7.685], [1.124, 5.967, 8.463], [9.398, 8.479, 7.039], [2.342, 7.92, 7.317], [1.857, 1.486, 6.95], [9.768, 3.964, 10.299], [3.899, 1.444, 10.551], [4.496, 0.042, 16.978], [6.864, 7.212, 13.529], [7.057, 4.287, 8.385], [1.213, 5.316, 16.803], [2.818, 5.676, 6.246], [5.484, 4.293, 8.73], [8.364, 3.934, 11.138], [4.62, 2.615, 6.473], [8.17, 0.663, 5.803], [8.886, 5.684, 7.269], [5.03, 8.209, 11.147], [0.342, 4.108, 13.112], [4.629, 6.822, 10.441], [1.88, 10.378, 6.718], [2.619, 5.246, 10.701], [7.809, 8.366, 14.204], [1.342, 6.118, 10.091], [4.791, 5.529, 7.936], [0.988, 2.85, 12.31], [3.648, 8.876, 11.615], [1.972, 9.331, 7.952], [1.638, 6.504, 6.997], [2.919, 9.55, 15.077], [1.301, 8.712, 12.949], [4.195, 5.431, 11.095], [9.27, 1.555, 6.668], [6.573, 7.714, 5.926], [1.542, 7.646, 10.591], [0.367, 1.914, 6.391], [4.869, 4.063, 5.74], [6.22, 6.414, 14.763], [4.868, 2.918, 8.074], [9.285, 6.987, 6.386], [3.149, 9.836, 8.944], [8.288, 1.97, 17.262], [9.59, 3.572, 8.713], [6.321, 9.27, 5.453], [3.994, 1.908, 12.109], [9.541, 9.507, 8.295], [1.747, -0.042, 10.898], [3.066, 2.214, 6.153], [10.423, 5.468, 10.606], [0.346, 6.641, 5.995], [4.662, 3.912, 18.41], [9.998, 0.872, 16.753], [0.429, 7.964, 16.442], [2.849, 0.073, 20.927], [2.471, 7.048, 15.042], [8.098, 9.164, 20.449], [4.464, 9.055, 18.326], [6.347, 6.76, 22.462], [6.644, 4.151, 12.301], [6.101, -0.123, 15.029], [0.043, -0.171, 14.93], [6.45, 1.031, 17.011], [9.848, 5.32, 20.939], [2.844, 3.946, 22.412], [8.102, 2.656, 22.035], [7.871, 7.332, 17.192], [4.6, 7.907, 22.033], [6.44, 9.926, 18.619], [1.1, 6.436, 20.646], [4.597, 1.191, 20.642], [4.599, 6.439, 20.644], [2.846, 9.197, 22.395], [0.286, 1.472, 12.827], [8.265, 8.906, 18.351], [1.249, -0.143, 17.035], [0.755, 2.328, 17.316], [3.356, 1.749, 15.517], [7.974, 3.899, 13.869], [9.847, 6.759, 22.461], [2.849, 5.32, 20.939], [2.856, -0.208, 18.884], [1.202, 4.012, 18.345], [5.916, 8.026, 12.488], [9.74, -0.185, 18.625], [6.348, 5.323, 20.936], [2.7, 1.212, 17.321], [9.852, 1.506, 22.455], [4.513, 4.936, 16.618], [8.099, 7.91, 22.034], [4.916, 5.253, 12.518], [8.104, 3.915, 20.456], [1.103, 1.19, 20.637], [1.094, 9.162, 20.448], [6.145, 5.268, 18.721], [6.351, 9.202, 22.405], [2.722, 7.854, 18.121], [4.604, 9.163, 20.449], [9.853, 3.948, 22.413], [1.019, 8.866, 18.321], [2.848, 1.503, 22.462], [4.991, 7.518, 17.177], [6.427, 2.52, 15.616], [4.594, 3.912, 20.456], [4.598, 2.656, 22.037], [10.003, 5.059, 18.7], [6.349, 3.949, 22.407], [3.027, 6.32, 16.796], [6.346, 6.041, 16.745], [9.767, 6.263, 17.032], [2.902, 5.221, 18.776], [8.097, 6.439, 20.644], [9.85, 0.071, 20.929], [6.348, 1.509, 22.458], [1.099, 7.906, 22.033], [6.348, 0.074, 20.93], [2.851, 6.756, 22.465], [9.848, 9.2, 22.404], [8.1, 1.19, 20.642], [9.883, 7.697, 18.674], [2.929, 2.745, 18.502], [1.101, 2.655, 22.035], [1.099, 3.911, 20.454], [8.089, 4.817, 16.569], [9.577, 2.123, 15.084], [1.471, 8.525, 14.801], [9.68, 5.999, 14.851], [5.432, 2.619, 12.356], [7.76, 6.135, 12.648], [5.612, 2.223, 18.243], [8.044, 3.182, 15.748], [4.159, 0.3, 14.818], [8.35, 0.348, 13.676], [4.007, 0.619, 13.068], [9.333, 5.154, 13.41]]}, "run_times": ["melt and quench of 2 cells with the learned potential PET-MAD, 64 runs (156 atoms): 2,020 to 5,730 s each on 4 vCPUs (AMD EPYC, Intel Xeon).", "r²SCAN relaxation, 128 runs (156 atoms): 102 to 724 s each on 16 vCPUs (AMD EPYC, Intel Xeon).", "HSE06 single point, 4 runs (156 atoms): 364 to 575 s each on 16 vCPUs (AMD EPYC)."]}